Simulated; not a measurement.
{"formula": "C4H4BrCsN2O3", "space_group": "P2_1/c", "property": "band gap under pressure", "method": {"name": "r²SCAN+rVV10, from cells of slightly less and more volume with the shape and atoms relaxed, at 0 K", "program": "dft", "known_error": "In our tests of r²SCAN on nine mostly stiff crystals without moments, the gap's dE/d ln V was on average 1.0 eV from the measured one and its dE/dP 7 meV per GPa, though a soft crystal's error per GPa can be many times that."}, "notes": ["The remaining notes are on the crystal's structure and ground state.", "The gap in r²SCAN+rVV10 is typically 20 to 30% too narrow, by our tests."], "caution": "Some of these results are doubtful; see the notes after them.", "values": {"gap_slope_with_pressure_meV_per_GPa": -30.9, "gap_slope_with_log_volume_eV": 0.41, "least_direct_gap_slope_with_log_volume_eV": 0.33, "hydrostatic_bulk_modulus_GPa": 13.1}, "structure": {"cell": {"a": 8.974, "b": 9.06, "c": 13.546, "beta": 131.85}, "sites": [["Cs", "4e", 0.1399, 0.1088, 0.3651], ["C", "4e", 0.233, 0.6356, 0.6608], ["C", "4e", 0.3432, 0.7296, 0.1762], ["C", "4e", 0.3399, 0.5116, 0.5573], ["C", "4e", 0.3995, 0.7234, 0.0943], ["O", "4e", 0.1416, 0.6288, 0.6981], ["O", "4e", 0.3641, 0.1045, 0.0226], ["O", "4e", 0.4548, 0.6109, 0.0779], ["N", "4e", 0.2517, 0.5135, 0.6095], ["N", "4e", 0.3962, 0.6444, 0.5429], ["H", "4e", 0.2002, 0.0871, 0.1128], ["H", "4e", 0.2641, 0.6289, 0.1621], ["H", "4e", 0.4861, 0.7313, 0.2799], ["H", "4e", 0.4683, 0.6382, 0.5079], ["Br", "4e", 0.126, 0.1801, 0.6315]], "relaxed_in": "r²SCAN+rVV10", "starting_structure": "a measured one from the Crystallography Open Database"}, "ground_state": {"method": "r²SCAN+rVV10", "program": "dft", "energy_above_hull_meV_per_atom": 86, "band_gap_eV": 3.53, "magnetic_order": "none"}, "notes_on_the_results": {"notes": ["With 2% less and more volume (steps of 0.02 in ln V), and the shape and atoms relaxed, the pressure changes by +0.28 and −0.25 GPa, which is a bulk modulus of 13.1 GPa. Each 1% of volume changes a by 0.11%, b by 0.21% and c by 0.31%, and the angles too.", "The r²SCAN+rVV10 gap changes by −9 meV when squeezed and by +8 meV when stretched, so dE/d ln V is 0.41 eV and dE/dP is −30.9 meV per GPa.", "The least direct gap changes by −7 meV when squeezed and by +6 meV when stretched, so its dE/d ln V is 0.33 eV and its dE/dP is −25.0 meV per GPa.", "A slope of under 1 eV in the volume is within the method's error, so even its sign is unsure."]}, "run_times": {"this_property": ["r²SCAN+rVV10 relaxation in a fixed cell, 7 runs (60 atoms, 54 k-points): from 27 s (2 steps) to 83 s (7 steps) on 16 vCPUs (AMD EPYC), summing to 7.2 min.", "r²SCAN+rVV10 single point with band energies, 3 runs (60 atoms, bands at 48 k-points): from 29 s (16 k-points) to 63 s (12 k-points) on 16 vCPUs, summing to 2.1 min.", "Together these used 2.5 vCPU-hours."]}}